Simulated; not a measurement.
{"formula": "Cs2Mn(CO3)2", "space_group": "R-3m", "property": "electric field gradients and quadrupole couplings", "method": {"name": "r²SCAN+U (U = 1.7 eV on Mn)", "program": "dft", "known_error": "In our tests on 74 crystals, none a known magnet or with a U, 83 quadrupole couplings lay typically 10% from the measured ones, but small ones can be far off, and in four salts with nearly degenerate d orbitals Fe's Mössbauer splittings were mostly 1.6 to 3 times too large."}, "notes": ["The gradients are for atoms at rest. Vzz is the tensor's principal value of largest size. A coupling is the size of eQVzz/h, for the isotope's tabulated quadrupole moment Q (Stone, IAEA, INDC(NDS)-0833, 2021).", "The gradients are those of the magnetic state, whose order, uneven filling of the orbitals or slight distortion can give a site a gradient or an asymmetry that the structure's symmetry forbids. Where it makes a site's atoms differ, the largest is given. An NQR line leaves out the hyperfine field of that order, which would split it.", "The remaining notes are on the crystal's structure and ground state.", "In our tests on oxides of divalent Mn or Ni, the gap in r²SCAN with a U was mostly too narrow, by up to 1.8 eV.", "r²SCAN+U can choose the wrong magnetic order, or give one to a crystal that really has none."], "caution": "Some of these results are doubtful; see the notes after them.", "structure": {"cell": {"a": 5.409, "c": 20.589}, "sites": [["Cs", "6c", 0, 0, 0.2152], ["Mn", "3a", 0, 0, 0], ["C", "6c", 0, 0, 0.3922], ["O", "18h", 0.1379, 0.8621, 0.6064]], "relaxed_in": "r²SCAN+U (U = 1.7 eV on Mn)", "starting_structure": "a calculated one from the Alexandria database"}, "values": {"sites": {"Cs": {"Vzz_1e21_V_per_m2": 7.53, "asymmetry": 0.0, "isotope": "133Cs", "quadrupole_coupling_size_MHz": 0.625, "highest_NQR_line_MHz": 0.134}, "Mn": {"Vzz_1e21_V_per_m2": 2.73, "asymmetry": 0.0, "Vzz_axis": "along c", "isotope": "55Mn", "quadrupole_coupling_size_MHz": 21.8, "highest_NQR_line_MHz": 6.53}, "C": {"Vzz_1e21_V_per_m2": 2.83, "asymmetry": 0.0}, "O": {"Vzz_1e21_V_per_m2": -13.5, "asymmetry": 0.94, "isotope": "17O", "quadrupole_coupling_size_MHz": 8.34, "highest_NQR_line_MHz": 2.23}}}, "ground_state": {"method": "r²SCAN+U", "program": "dft", "energy_above_hull_meV_per_atom": 37, "magnetic_order": "antiferromagnetic"}, "notes_on_the_results": {"notes": ["By Löwdin's projections, Mn's d orbitals hold 5.18 electrons, and dxy + dx²−y² − (dxz + dyz)/2 − dz² is +0.02, with z along the axis of Vzz. These counts move charge from anions to cations, so they compare only between sites with like neighbours, and to about 0.03 electron. A positive imbalance makes Vzz more positive, but uneven p orbitals, which aren't counted, often outweigh it.", "Where the asymmetry is near 1, Vzz's sign and axis say little."]}, "run_times": {"this_property": ["r²SCAN+U single point with electric field gradients (22 atoms, 128 k-points, spin-polarised): 43 s on 16 vCPUs (Intel Xeon).", "r²SCAN+U single point (22 atoms, 128 k-points, spin-polarised): 43 s on 16 vCPUs (Intel Xeon).", "Together these used 23 vCPU-minutes."]}}